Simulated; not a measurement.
{"formula": "Ti6MnSe2", "space_group": "P-62m", "property": "magnetic ordering temperature, exchange couplings and magnons", "method": {"name": "r²SCAN linear response, with a classical Monte Carlo", "program": "The DFT code and UppASD 6.0.2"}, "notes": ["The spins are turned slightly, with all the electrons free to relax, and the energy is mapped on E = −Σ J e·e over pairs of unit vectors, so a positive J favours parallel spins.", "The Curie–Weiss temperature is much rougher than an ordering temperature, and can have the wrong sign where couplings compete.", "A coupling's neighbours are the number of such pairs that an atom of its first site has, on average.", "An element's sites are numbered as they come in the structure.", "The remaining notes are on the crystal's structure and ground state.", "r²SCAN can give a metal moments that are too large, or that the real one lacks, and can choose the wrong order."], "structure": {"cell": {"a": 6.926, "c": 3.401}, "sites": [["Ti", "3f", 0.4147, 0, 0], ["Ti", "3g", 0.7521, 0, 0.5], ["Mn", "1a", 0, 0, 0], ["Se", "2d", "1/3", "2/3", 0.5]], "relaxed_in": "r²SCAN", "starting_structure": "a calculated one from the Open Quantum Materials Database"}, "values": {"curie_temperature_K": 376, "mean_field_temperature_K": 640, "curie_weiss_temperature_K": 640, "model_keeps_the_order": true, "magnon_bandwidth_meV": 230, "spin_wave_stiffness_meV_Å2": 479, "exchange_stiffness_pJ_per_m": 3.3, "mean_spins_with_what_they_induce_μB": {"Mn": 2.39}, "chief_couplings": [{"pair": "Mn–Mn", "distance_Å": 3.4, "neighbours": 2, "J_meV": 58.1}, {"pair": "Mn–Mn", "distance_Å": 6.8, "neighbours": 2, "J_meV": 8.4}, {"pair": "Mn–Mn", "distance_Å": 6.93, "neighbours": 6, "J_meV": 2.7}, {"pair": "Mn–Mn", "distance_Å": 7.72, "neighbours": 12, "J_meV": 0.9}]}, "ground_state": {"method": "r²SCAN", "program": "dft", "energy_above_hull_meV_per_atom": 33, "magnetic_order": "ferromagnetic"}, "notes_on_the_results": {"notes": ["In this calculation it is a metal. The moment on Ti1 (0.21 μB) counts as induced, and not as a spin. Induced moments are by Hirshfeld's partitioning.", "All of one atom's couplings add up to: Mn +165 meV. The model fades them out between 12 and 24 Å, and each sum is of the faded ones, though the chief couplings are given whole.", "In the model this order is stable against every small turn, so no spiral, canting or other order lies lower.", "The magnons are from linear spin-wave theory without anisotropy. Their stiffness is the geometric mean of three principal values that run from 300 to 1200 meV Å². The higher magnons would be broadened by the electrons' spin flips.", "The response is on a k-mesh of 735 points, with a smearing of 0.1 eV.", "A metal's distant couplings converge slowly. In our test on 142 metals of up to 16 atoms, by the force theorem, a k-mesh 1.5 times as fine, with the couplings faded out by 36 Å, changed the mean-field temperature by a median 1%. It changed those stiffnesses and magnon speeds that we would give as values by a median 3%, and one in ten by over 14%, and it reversed the order's stability against small turns in 9 of the metals."]}, "run_times": {"this_property": ["r²SCAN single point (9 atoms, 128 k-points, spin-polarised, light settings): 18 s on 4 vCPUs (AMD EPYC).", "r²SCAN single point with exchange couplings (9 atoms, 735 k-points, spin-polarised): 16 min on 8 vCPUs (Intel Xeon).", "UppASD, classical Heisenberg Monte Carlo temperature scan with the model's ground state and spin waves (1 spin and 196 couplings per cell, supercells of some thousands of spins): 3.3 min on 2 vCPUs (AMD EPYC).", "Together these used 2.2 vCPU-hours."]}}